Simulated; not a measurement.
{"formula": "WO(P2O7)", "space_group": "C2/m", "property": "phonon spectrum", "method": {"name": "harmonic phonons by finite displacements in r²SCAN+rVV10", "program": "The DFT code for the forces and phonopy 4.13 for the dynamical matrices, with our own scripts for the force constants, their interpolation and the sums", "known_error": "In our tests of r²SCAN on insulators without moments, the highest optical frequency at Γ, without any longitudinal shift, was typically 1.3% from the measured one (91 crystals) and the entropy at 298 K 1.2% (62), with nine in ten within about 6 and 4%, but one soft polar mode was 30% too low. Those tests had phonopy's usual interpolation, and not this one, which hasn't been tested against measurement. It's least sure for the softest sound waves, which it can make too stiff or too soft, and so for the displacements, above all in layers, chains or molecules."}, "notes": ["The LO–TO splitting is from Born charges and ε∞ found by perturbation theory with r²SCAN.", "The optical frequencies at Γ are without the shift of the longitudinal modes.", "The sums over the modes are given whether or not the crystal survives to each temperature, and leave out anharmonicity and thermal expansion.", "An instability between the calculated wavevectors could be missed, as could a weak one to a uniform strain.", "The Debye temperature is that of a Debye spectrum with the same mean frequency, and can lie far from the usual one, which rests on the sound waves.", "Wavevectors q are in the reciprocal axes of the conventional cell.", "The values leave out spin–orbit coupling.", "The remaining notes are on the crystal's structure and ground state.", "The gap in r²SCAN+rVV10 is typically 20 to 30% too narrow, by our tests."], "caution": "Some of these results are doubtful; see the notes after them.", "structure": {"cell": {"a": 15.392, "b": 5.148, "c": 6.901, "beta": 102.55}, "sites": [["W", "4i", 0.0996, 0, 0.2943], ["P", "4i", 0.3365, 0, 0.9531], ["P", "4i", 0.3406, 0, 0.3866], ["O", "4i", 0.0126, 0, 0.7554], ["O", "4i", 0.2424, 0, 0.3611], ["O", "4i", 0.24, 0, 0.8814], ["O", "4i", 0.3733, 0, 0.1872], ["O", "8j", 0.112, 0.2648, 0.1089], ["O", "8j", 0.1142, 0.2621, 0.5012]], "relaxed_in": "r²SCAN+rVV10", "starting_structure": "a calculated one from the Materials Project"}, "values": {"has_imaginary_modes": false, "highest_frequency_cm-1": 1373, "optical_frequencies_at_gamma_cm-1": [69, 72, 79, 98, 98, 121, 141, 147, 149, 173, 177, 199, 202, 231, 239, 240, 243, 244, 250, 269, 272, 290, 293, 293, 323, 355, 363, 374, 386, 401, 436, 445, 445, 452, 465, 473, 477, 537, 551, 570, 571, 596, 606, 607, 611, 744, 745, 883, 884, 948, 948, 967, 969, 1023, 1030, 1132, 1138, 1149, 1152, 1205, 1248, 1308, 1309], "highest_longitudinal_frequency_at_gamma_cm-1": 1372, "frequencies_at_zone_boundary_cm-1": {"q = (1, 0, 0)": [35, 37, 46, 64, 68, 95, 96, 101, 110, 138, 141, 151, 158, 181, 201, 202, 234, 237, 240, 247, 256, 256, 265, 276, 291, 297, 298, 315, 358, 364, 373, 386, 398, 435, 447, 448, 451, 465, 474, 475, 541, 550, 569, 572, 603, 604, 610, 616, 740, 749, 882, 884, 948, 948, 968, 968, 1036, 1051, 1133, 1135, 1147, 1156, 1206, 1257, 1310, 1372], "q = (1, 0, 1/2)": [56, 70, 71, 72, 76, 86, 111, 121, 130, 138, 157, 172, 173, 177, 190, 206, 223, 230, 236, 241, 252, 253, 269, 276, 292, 295, 296, 308, 373, 385, 387, 394, 404, 406, 418, 437, 453, 457, 525, 532, 551, 552, 583, 583, 596, 602, 604, 607, 727, 729, 882, 883, 968, 968, 1016, 1029, 1038, 1080, 1114, 1135, 1143, 1152, 1212, 1277, 1310, 1316], "q = (1/2, 1/2, 1/2)": [58, 59, 88, 90, 100, 109, 130, 132, 156, 157, 170, 172, 185, 188, 205, 214, 227, 231, 248, 250, 275, 277, 288, 291, 302, 304, 312, 314, 353, 354, 373, 374, 401, 402, 423, 424, 452, 452, 517, 518, 549, 553, 581, 583, 598, 598, 617, 619, 728, 730, 932, 933, 936, 940, 1025, 1028, 1090, 1093, 1136, 1139, 1142, 1146, 1244, 1245, 1292, 1292], "q = (0, 0, 1/2)": [60, 68, 70, 76, 79, 86, 111, 123, 125, 140, 157, 169, 170, 178, 188, 201, 226, 234, 242, 244, 250, 257, 261, 265, 290, 300, 300, 307, 375, 386, 387, 392, 404, 411, 416, 436, 460, 462, 531, 531, 552, 560, 583, 586, 597, 599, 599, 605, 727, 734, 883, 883, 967, 969, 1020, 1022, 1037, 1076, 1134, 1141, 1158, 1161, 1206, 1271, 1297, 1312], "q = (1/2, 1/2, 0)": [77, 87, 107, 107, 114, 126, 134, 140, 156, 158, 196, 197, 200, 205, 209, 215, 229, 234, 237, 238, 276, 277, 281, 283, 289, 300, 315, 315, 319, 319, 382, 388, 428, 430, 432, 436, 450, 451, 468, 471, 533, 540, 591, 593, 596, 600, 619, 620, 740, 744, 933, 935, 951, 952, 1018, 1032, 1080, 1082, 1134, 1136, 1143, 1155, 1235, 1253, 1295, 1299]}, "dispersion_cm-1": {"(ζ, 0, 0)": {"ζ = 0": [0, 0, 0, 69, 72, 79, 98, 98, 121, 141, 147, 149, 174, 177, 199, 202, 231, 240, 240, 243, 250, 259, 269, 272, 293, 293, 295, 323, 355, 363, 374, 387, 401, 436, 445, 446, 452, 465, 473, 477, 540, 551, 570, 571, 606, 607, 608, 611, 744, 747, 883, 884, 948, 948, 967, 969, 1030, 1056, 1132, 1138, 1149, 1152, 1205, 1258, 1309, 1373], "ζ = 1/2*": [24, 27, 29, 69, 73, 83, 96, 100, 115, 139, 146, 150, 164, 180, 200, 202, 232, 239, 240, 245, 252, 258, 266, 275, 290, 296, 297, 319, 356, 363, 374, 386, 400, 436, 446, 447, 451, 465, 473, 476, 541, 551, 569, 571, 604, 605, 609, 614, 742, 748, 883, 884, 948, 949, 967, 969, 1033, 1054, 1132, 1137, 1147, 1155, 1206, 1258, 1310, 1372], "ζ = 1": [35, 37, 46, 64, 68, 95, 96, 101, 110, 138, 141, 151, 158, 181, 201, 202, 234, 237, 240, 247, 256, 256, 265, 276, 291, 297, 298, 315, 358, 364, 373, 386, 398, 435, 447, 448, 451, 465, 474, 475, 541, 550, 569, 572, 603, 604, 610, 616, 740, 749, 882, 884, 948, 948, 968, 968, 1036, 1051, 1133, 1135, 1147, 1156, 1206, 1257, 1310, 1372]}, "(0, ζ, 0)": {"ζ = 0": [0, 0, 0, 69, 72, 79, 98, 98, 121, 141, 147, 154, 173, 177, 199, 203, 231, 239, 243, 244, 250, 257, 272, 281, 291, 293, 323, 346, 355, 363, 379, 387, 428, 436, 445, 445, 452, 465, 473, 477, 537, 551, 570, 571, 596, 606, 609, 611, 744, 745, 884, 928, 948, 948, 967, 1023, 1030, 1132, 1138, 1149, 1152, 1190, 1205, 1248, 1308, 1309], "ζ = 1/2*": [81, 83, 106, 109, 116, 126, 134, 140, 157, 157, 195, 197, 201, 205, 211, 213, 229, 234, 236, 239, 276, 278, 280, 284, 288, 301, 313, 317, 319, 319, 381, 388, 428, 429, 433, 435, 450, 451, 468, 471, 533, 539, 589, 591, 596, 605, 617, 620, 740, 744, 933, 935, 951, 952, 1019, 1032, 1079, 1083, 1134, 1136, 1138, 1161, 1236, 1252, 1294, 1300], "ζ = 1": [35, 37, 46, 64, 68, 95, 96, 101, 110, 138, 141, 151, 158, 181, 201, 202, 234, 237, 240, 247, 256, 256, 265, 276, 291, 297, 298, 315, 358, 364, 373, 386, 398, 435, 447, 448, 451, 465, 474, 475, 541, 550, 569, 572, 603, 604, 610, 616, 740, 749, 882, 884, 948, 948, 968, 968, 1036, 1051, 1133, 1135, 1147, 1156, 1206, 1257, 1310, 1372]}, "(0, 0, ζ)": {"ζ = 0": [0, 0, 0, 69, 72, 79, 98, 98, 121, 141, 149, 152, 173, 177, 199, 202, 231, 240, 241, 243, 250, 255, 269, 272, 293, 293, 305, 323, 363, 369, 374, 387, 401, 436, 445, 446, 465, 473, 477, 519, 551, 555, 570, 571, 597, 606, 607, 611, 744, 747, 883, 884, 948, 967, 969, 1020, 1030, 1108, 1138, 1148, 1152, 1172, 1205, 1255, 1309, 1314], "ζ = 1/4*": [35, 44, 67, 78, 89, 89, 94, 112, 118, 143, 149, 156, 164, 183, 190, 203, 230, 232, 242, 243, 249, 262, 267, 269, 291, 297, 299, 318, 370, 374, 381, 388, 407, 423, 430, 441, 458, 465, 509, 528, 551, 557, 574, 578, 597, 603, 605, 607, 735, 741, 883, 883, 967, 969, 980, 1021, 1029, 1103, 1135, 1143, 1151, 1171, 1205, 1263, 1304, 1313], "ζ = 1/2": [60, 68, 70, 76, 79, 86, 111, 123, 125, 140, 157, 169, 170, 178, 188, 201, 226, 234, 242, 244, 250, 257, 261, 265, 290, 300, 300, 307, 375, 386, 387, 392, 404, 411, 416, 436, 460, 462, 531, 531, 552, 560, 583, 586, 597, 599, 599, 605, 727, 734, 883, 883, 967, 969, 1020, 1022, 1037, 1076, 1134, 1141, 1158, 1161, 1206, 1271, 1297, 1312]}}, "density_of_states": {"bin_width_cm-1": 100, "percent_of_modes": [7, 16, 17, 10, 10, 9, 4, 3, 1, 6, 5, 7, 4, 2]}, "mean_frequency_cm-1": 518, "mean_frequency_by_element_cm-1": {"W": 201, "P": 644, "O": 526}, "debye_temperature_of_the_mean_frequency_K": 994, "widest_gap_cm-1": 133, "branch_groups": [{"branches": 42, "range_cm-1": [0, 560], "kinetic_energy_percent": {"O": 75, "W": 13, "P": 11}}, {"branches": 6, "range_cm-1": [569, 628], "kinetic_energy_percent": {"O": 55, "P": 42}}, {"branches": 2, "range_cm-1": [725, 749], "kinetic_energy_percent": {"P": 66, "O": 33}}, {"branches": 12, "range_cm-1": [882, 1190], "kinetic_energy_percent": {"O": 83, "P": 16}}, {"branches": 2, "range_cm-1": [1205, 1277], "kinetic_energy_percent": {"O": 67, "P": 33}}, {"branches": 2, "range_cm-1": [1291, 1373], "kinetic_energy_percent": {"O": 60, "P": 40}}], "zero_point_energy_meV_per_atom": 96.3, "vibrational_free_energy_meV_per_atom": {"50 K": 96, "100 K": 95, "200 K": 87, "298 K": 74, "600 K": 2, "1000 K": -144}, "vibrational_entropy_J_per_K_mol_atoms": {"50 K": 1.1, "100 K": 4.0, "200 K": 10.4, "298 K": 16.0, "600 K": 29.1, "1000 K": 40.5}, "isochoric_heat_capacity_J_per_K_mol_atoms": {"50 K": 2.4, "100 K": 6.4, "200 K": 12.2, "298 K": 15.8, "600 K": 21.2, "1000 K": 23.4}, "isochoric_specific_heat_at_298_K_J_per_g_K": 0.465, "mean_on_site_force_constant_N_per_m": {"W": 840, "P": 996, "O": 388}, "rms_displacement_along_one_axis_at_298_K_Å": {"W": 0.066, "P": 0.072, "O": 0.101}, "rms_displacement_along_one_axis_at_0_K_Å": {"W": 0.028, "P": 0.039, "O": 0.06}, "rms_displacement_by_axis_at_298_K_Å": {"W": {"a": 0.076, "b": 0.056, "c": 0.063}, "P": {"a": 0.085, "b": 0.069, "c": 0.059}, "O": {"a": 0.106, "b": 0.1, "c": 0.097}}}, "ground_state": {"method": "r²SCAN+rVV10", "program": "dft", "energy_above_hull_meV_per_atom": 0, "magnetic_order": "none"}, "notes_on_the_results": {"notes": ["The force constants are from frozen waves at 6 distinct wavevectors, on a superlattice that is at least 10 Å across. One 10.5 Å across wasn't run, since it might have passed our limits on one calculation's memory, time or number of runs. One further wave was calculated apart, and the interpolation doesn't use it.", "For the interpolation, each force constant, apart from the dipoles' part, which is summed by Ewald's method, is shared among its pair's periodic images, with weights that fall as the seventh power of their distance, and the shares are then adjusted to meet Born and Huang's conditions of rotational invariance and zero stress. That leaves the modes at the superlattice's own wavevectors as they were calculated.", "Calculated apart, the lowest mode is 21 cm⁻¹ at q = (1/4, 0, 1/8), where the interpolation gives 22.", "The zone's boundary is listed only where a wave doubles the cell. The softest mode there has 52% of its kinetic energy on W, 32% on O and 17% on P, and moves the atoms mostly along b.", "The displacements are rough, since they rest on long waves that slide layers, chains or molecules past one another.", "The dispersion's lines are in the reciprocal axes of the conventional cell, and run from Γ up to the wave that doubles the primitive cell. A point with * is interpolated, which is least sure for the lowest branches, and can make a real mode imaginary, or an imaginary one real. At ζ = 0 the longitudinal modes have their shift for that direction."]}, "run_times": {"this_property": ["r²SCAN+rVV10 single point, 193 runs: from 9 s (22 atoms, 72 k-points) to 2.5 min (176 atoms, 12 k-points) on 16 vCPUs, summing to 1.7 h.", "r²SCAN DFPT permittivity and Born charges with their ground state (22 atoms, 72 k-points, further k-points of its own for the field's response): 36 s on 16 vCPUs (AMD EPYC).", "phonopy, phonon spectrum and thermal properties from given force constants (22 atoms): 33 s on 4 vCPUs (Intel Xeon).", "phonopy, phonon spectrum and thermal properties from given force constants (22 atoms): 98 s on 1 vCPU (Intel Xeon).", "phonopy, phonon density of states from given force constants (22 atoms): 36 s on 1 vCPU (Intel Xeon).", "phonopy, phonon dispersion from given force constants (22 atoms): 1 s on 1 vCPU (Intel Xeon).", "Together these used 28 vCPU-hours."]}}